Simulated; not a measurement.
{"formula": "La(H2PO2)3", "space_group": "P-1", "property": "lattice thermal conductivity", "of": {"temperature_K": 600}, "method": {"name": "the phonons' Boltzmann equation with three-phonon, four-phonon and isotope scattering, and wave-like tunnelling between branches, on forces from r²SCAN", "program": "The DFT code, phono3py 4.13 and FourPhonon 1.3, with our own scripts for the force constants", "known_error": "In our tests near 300 K, some in PBEsol, crystals that were too anharmonic for this method or had imaginary modes came out at 0.3 to 4 times the measured value."}, "notes": ["An element's sites are numbered in the order in which the structure lists them.", "Wavevectors q are in the reciprocal axes of the conventional cell.", "The remaining notes are on the crystal's structure and ground state.", "The gap in r²SCAN is typically 20 to 30% too narrow, by our tests."], "caution": "Some of these results are doubtful; see the notes after them.", "values": {"conductivity_W_per_m_K": null}, "structure": {"cell": {"a": 6.783, "b": 7.097, "c": 8.862, "alpha": 82.21, "beta": 74.59, "gamma": 71.83}, "sites": [["La", "2i", 0.2288, 0.4203, 0.1441], ["H", "2i", 0.1241, 0.8469, 0.6756], ["H", "2i", 0.1551, 0.9366, 0.8975], ["H", "2i", 0.2927, 0.8232, 0.3349], ["H", "2i", 0.2966, 0.4121, 0.5577], ["H", "2i", 0.3334, 0.0917, 0.5604], ["H", "2i", 0.399, 0.1401, 0.8107], ["P", "2i", 0.1784, 0.2785, 0.5628], ["P", "2i", 0.2204, 0.7756, 0.802], ["P", "2i", 0.3969, 0.8624, 0.1792], ["O", "2i", 0.0166, 0.2873, 0.7191], ["O", "2i", 0.0951, 0.3086, 0.4165], ["O", "2i", 0.1245, 0.612, 0.893], ["O", "2i", 0.2814, 0.0651, 0.1198], ["O", "2i", 0.4271, 0.6875, 0.0834], ["O", "2i", 0.4601, 0.7159, 0.7403]], "relaxed_in": "r²SCAN", "starting_structure": "a measured one from the Crystallography Open Database"}, "ground_state": {"method": "r²SCAN", "program": "dft", "energy_above_hull_meV_per_atom": 48, "magnetic_order": "none"}, "notes_on_the_results": {"notes": ["The conductivity isn't settled, since the calculation gives its phonons a mean width of 18.7% of their frequencies, counting none as over 100%, which is too wide for the method, whose limit is 8%. That width may be the method's error, since the crystal has stiff bonds, with phonons up to 2483 cm⁻¹, and where such bonds swing, as in a molecular ion, this method can overstate four-phonon scattering. Without four-phonon scattering, whose calculated rates are unsure once they are so high, the mean width would be 3.8%. The fitted force constants give no imaginary phonon.", "The solution itself came to 1.29 W/(m K), as a mean over directions. That and the figures below may be far off, and count as no values. In our tests, crystals that were too anharmonic mostly came out at 0.4 to 0.9 times their measured conductivities, but CuI at 4 times. The force constants were fitted to the forces in 142 randomly displaced supercells, with Born charges found by perturbation theory with r²SCAN.", "By direction, the solution came to 1.34 W/(m K) along a, 1.29 along b and 1.24 along c, and its principal values are 1.10, 1.35 and 1.41. The lowest lies 43° from the normal to a and b.", "The heat capacity is 2.48 MJ/(m³ K). In displacements as large as classical thermal motion's, the cubic forces are 22% of the harmonic ones. The strongest bonds set that figure, which says little of a loosely held atom. Over all the modes, most of which carry little heat, the phonons' widths are on average 18.7% of their frequencies, and would be 3.8% without four-phonon scattering. Four-phonon collisions make 44% of the scattering of those that carry the heat.", "Half of the heat is carried by phonons below 37 cm⁻¹, and nine tenths below 86, in a spectrum that reaches 2483 and whose widest gap runs from 1216 to 2403. Half is carried by free paths of over 7.4 nm, in modes that hold 0.39% of the heat capacity. Half is carried by phonons that are faster than 2.3 km/s, and half by those that live longer than 2.8 ps. These medians follow whichever modes still carry the heat, so more scattering can raise them.", "By frequency, in steps of 20 cm⁻¹ from zero, the shares of the heat are 14, 41, 29, 5, 3, 2, 1 and 0%, with 5% above 160. By branch, counted from the lowest at each wavevector, the first 6 carry 22, 38, 27, 2, 1 and 1%, and the other 90 together 10%.", "These are the 8 modes with the largest shares of the heat on this mesh of 175 wavevectors, each with its number of equivalent wavevectors, its frequency, speed and lifetime, and their joint share: branch 3 at q = (1/7, 0, 0), ×2, 35 cm⁻¹, 4.2 km/s, 4.8 ps, 4.7%; branch 2 at q = (1/7, 0, 0), ×2, 19 cm⁻¹, 2.7 km/s, 9.8 ps, 3.9%; branch 3 at q = (0, 1/5, 0), ×2, 47 cm⁻¹, 4.0 km/s, 3.0 ps, 3.6%; branch 3 at q = (0, 0, 1/5), ×2, 30 cm⁻¹, 3.8 km/s, 4.2 ps, 3.5%; branch 2 at q = (0, 0, 1/5), ×2, 16 cm⁻¹, 2.0 km/s, 14 ps, 3.2%; branch 3 at q = (1/7, 0, 1/5), ×2, 35 cm⁻¹, 3.7 km/s, 4.2 ps, 3.2%; branch 2 at q = (0, 1/5, 0), ×2, 23 cm⁻¹, 2.3 km/s, 7.5 ps, 3.0%; branch 2 at q = (1/7, 1/5, 0), ×2, 30 cm⁻¹, 2.8 km/s, 5.0 ps, 2.7%. The modes nearest Γ also stand for the longer waves that the mesh misses, so their shares, and those of the lowest frequencies, depend on the mesh. The four-phonon rates are sampled at random, so the lifetime and share of a mode that is scattered mostly that way can be far off.", "It would be 30% higher without four-phonon scattering, the same with one isotope of each element, and the same by relaxation times. Tunnelling between modes gives 73% of it, or 0.94 W/(m K), which is left out of the shares of the heat above. Our own correction for the longest sound waves, which phono3py's mesh samples poorly, gives 6% of the conductivity. In grains of 100 nm, whose walls scatter every phonon, it is 1.25 W/(m K), or 97% as much. That includes 0.94 W/(m K) of tunnelling, which was calculated again with the walls' scattering added to the modes' widths. Of the heat in those grains, tunnelling aside, half is carried below 39 cm⁻¹ and nine tenths below 93, and the lowest three branches carry 85%. With tunnelling, the conductivity within such a grain is 1.30 W/(m K) along a, 1.26 along b and 1.21 along c. Tunnelling isn't calculated again for the mean values without four-phonon scattering and with one isotope of each element, but is held at 0.94 W/(m K).", "By the fitted force constants, the lowest optical mode at Γ is 73 cm⁻¹, with 38% of its kinetic energy on O (19% on O6), 31% on P (24% on P2) and 28% on La; and the lowest mode of the waves that double the cell, at q = (0, 0, 1/2), is 25 cm⁻¹, with 48% of its kinetic energy on La, 28% on O and 23% on P (12% on P3). Under 40 cm⁻¹ the fit can be off by tens of cm⁻¹, and can hide a weak instability. A mode can be low because its atoms are heavy, so these shares needn't show which atom is held most loosely.", "At 600 K its phonons are strongly damped. Heat then also shifts their frequencies, which is left out, and can change the value by a third or more. The widths and the four-phonon share may be too high, and the conductivity too low, since the crystal has stiff bonds, with phonons up to 2483 cm⁻¹, and where such bonds swing, as in a molecular ion, this method can overstate four-phonon scattering. Hydrogen's zero-point motion is large, and its effect on the force constants is left out. In our test, r²SCAN gave LiH 1.5 times its measured conductivity, and NaH 3 times a pressed pellet's.", "A separate calculation of its harmonic spectrum, by frozen waves, found no imaginary mode at its own wavevectors."]}, "run_times": {"this_property": ["Drawing of randomly displaced supercells: 6 s on 4 vCPUs (AMD EPYC).", "r²SCAN single point, 142 runs: from 5 s (128 atoms, 2 k-points) to 30 s (160 atoms, 6 k-points) on 16 vCPUs, summing to 31 min.", "r²SCAN single point, 4 runs (96 atoms, 2 k-points): 13 to 18 s each on 4 vCPUs (Intel Xeon), summing to 58 s.", "r²SCAN DFPT permittivity and Born charges with their ground state (32 atoms, 32 k-points, further k-points of its own for the field's response): 17 s on 16 vCPUs (Intel Xeon).", "phono3py and FourPhonon, phonon Boltzmann transport with three-phonon scattering and randomly sampled four-phonon processes, after a fit of force constants to given forces (32 atoms, 175 three-phonon q-points): 23 min on 32 vCPUs (AMD EPYC).", "Together these used 21 vCPU-hours."]}}